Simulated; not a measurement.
{"formula": "V4CuAlC2", "space_group": "P-6m2", "property": "optical response and colour of a metal", "method": {"name": "r²SCAN", "program": "dft", "known_error": "In our tests on 21 metals, its reflectance near 633 nm missed the measured one by 4 percentage points in the median, but by 19 to 28 in copper, TiN and AuAl₂, and in an earlier test by 38 in VN."}, "notes": ["The spectrum is that of independent particles, without local fields or spin–orbit coupling. The free electrons' damping isn't calculated, but taken as 0.1 eV. The transitions between bands are smeared by 0.1 eV, and their lifetimes, which would smooth peaks and dips, are left out.", "A reflectance is a flat surface's at normal incidence, and the colour is that of its mirror reflection in daylight. They and ε are means over polarisations. The film is free-standing and has that mean ε, and the sunlight is AM1.5G. The sphere is far smaller than the wavelength, and a value for a range is a mean over photon energy. The dip is the lowest clear local minimum from 390 to 750 nm, and its place is only rough.", "The lowest plasmon is taken as the first energy at which ε₁ rises through zero with an ε₂ under 2, or under 5 if that zero is sharp. The strongest peak of energy loss can lie far higher. Over 8 eV ε₁ often grazes zero, so the plasmon can be many eV wide, and another zero could have counted. Its energy hasn't been tested against measurement."], "values": {"unscreened_plasma_energy_of_free_electrons_eV": 2.95, "least_unscreened_plasma_energy_over_polarisations_eV": 2.04, "polarisation_of_plasmon_and_onset": "across c", "lowest_plasmon_eV": 13.46, "interband_onset_eV": null, "reflectance_percent": {"450 nm": 49, "550 nm": 48, "633 nm": 52, "650 nm": 55}, "permittivity_at_633_nm": {"ε1": -0.54, "ε2": 17}, "dip_in_reflectance": {"wavelength_nm": 410, "reflectance_percent": 43}, "interband_ε2": {"0.5 eV": 59, "0.75 eV": 70, "1 eV": 38, "1.25 eV": 32, "1.5 eV": 24, "2 eV": 16, "3 eV": 13, "5 eV": 14}, "plasmonic_quality_−ε1/ε2_at_633_nm": 0.03, "colour_CIELAB": {"L*": 75, "a*": -1, "b*": -1, "C*": 1}, "sunlight_absorbed_by_an_opaque_piece_percent": 44, "daylight_through_a_10_nm_film_percent": 25, "width_of_hyperbolic_range_eV": 0.0, "absorption_of_a_small_sphere_in_water_um2_per_um3": {"400 to 700 nm": 14, "700 to 1350 nm": 5.0}, "mean_interband_ε2_from_800_to_2500_nm": 45}, "structure": {"cell": {"a": 2.88, "c": 12.888}, "sites": [["V", "2g", 0, 0, 0.332], ["V", "2h", "1/3", "2/3", 0.1593], ["Cu", "1a", 0, 0, 0], ["Al", "1d", "1/3", "2/3", 0.5], ["C", "2i", "2/3", "1/3", 0.2444]], "relaxed_in": "r²SCAN", "starting_structure": "a calculated one from the Open Quantum Materials Database"}, "ground_state": {"method": "r²SCAN", "program": "dft", "energy_above_hull_meV_per_atom": 86, "magnetic_order": "none"}, "notes_on_the_results": {"notes": ["The free electrons' plasma energy is 2.95 eV (3.3 across c and 2.0 along c). The plasmon is given for light polarised across c, where the crystal conducts best. That polarisation's ε₁ first rises through zero at 0.48 eV, but with an ε₂ of 67 that is too damped to count as a plasmon. The lowest zero that is sharp, or has little loss, is the plasmon at 13.46 eV.", "Up to 8 eV, the mean ε₂ of the transitions between bands has local peaks of 76 at 0.6 eV and 21 at 2.4 eV. For light polarised across c, the ε₂ of the transitions between bands is already over 1 at 0.3 eV, the lowest energy that is looked at, so no onset is given. A clear window, in which it stays under 1 just above the plasmon, is looked for only where the plasmon lies under 5 eV.", "At 633 nm, depending on the polarisation, it reflects 50% across c and 54% along c, a contrast of 4 points.", "Between 0.5 and 5 eV, a small sphere of it in water absorbs with its most prominent peak at 3.84 eV, where its cross-section for each volume is 30 μm² per μm³ and ε is 2.5 + 9.6i for the polarisation that absorbs most. By 5 eV that cross-section has risen further, to 38. The sphere's plasmon needs ε₁ near −3.5 and a small ε₂.", "From 2.54 eV to 2.97 eV, ε₁ is negative for one polarisation and positive for another, and that is the widest of several such stretches. But to count as hyperbolic it has to be larger in size than ε₂ in both, and no such range is 0.05 eV wide. Within that stretch it comes nearest at 2.88 eV, where ε is −2.2 + 15i across c and 5.4 + 12i along c."]}, "run_times": {"this_property": ["r²SCAN single point with independent-particle optics (8 atoms, 900 k-points, 94 bands, k·p interpolation between the k-points): 43 s on 4 vCPUs (AMD EPYC)."]}}